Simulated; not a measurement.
{"formula": "Li2TlLaBr6", "space_group": "R3", "property": "spin–orbit splittings at the band edges", "method": {"name": "r²SCAN with spin–orbit coupling", "program": "dft", "known_error": "In our tests on 11 semiconductors with no atom heavier than tellurium, r²SCAN's split-off energies were typically 5% under the measured ones (in Carrier and Wei, arXiv:cond-mat/0403409), while its gaps are usually too narrow, and its spin splittings have had only one test against measurement (Sakano et al., arXiv:1205.3005)."}, "notes": ["The bands, and so the gap, were made self-consistent with spin–orbit coupling, with no atom moved.", "Coordinates of k are in the reciprocal axes of the conventional cell.", "The remaining notes are on the crystal's structure and ground state.", "Without spin–orbit coupling, the gap in r²SCAN+rVV10 of a halide of Tl or Pb is typically about 10% too narrow.", "With spin–orbit coupling a gap in r²SCAN+rVV10 is usually too narrow, so it needn't be nearer the real one than the gap without."], "structure": {"cell": {"a": 7.306, "c": 19.002}, "sites": [["Li", "3a", 0, 0, 0], ["Li", "3a", 0, 0, 0.4924], ["Tl", "3a", 0, 0, 0.2197], ["La", "3a", 0, 0, 0.6939], ["Br", "9b", 0.004, 0.574, 0.2533], ["Br", "9b", 0.0425, 0.332, 0.0851]], "relaxed_in": "r²SCAN+rVV10", "starting_structure": "a calculated one from the Alexandria database"}, "values": {"r²SCAN_gap_without_the_coupling_eV": 3.52, "r²SCAN_gap_with_the_coupling_eV": 3.4, "valence_top_at": "near k = (0.17, −0.06, 1.47)", "conduction_bottom_at": "near k = (0.17, −0.06, 1.47)", "valence_spin_splitting_meV": 12, "conduction_spin_splitting_meV": 10, "conduction_spin_splitting_coefficient_α_eV_Å": 0.06}, "ground_state": {"method": "r²SCAN+rVV10", "program": "dft", "energy_above_hull_meV_per_atom": 69, "magnetic_order": "none"}, "notes_on_the_results": {"notes": ["Without the coupling, neither edge is a threefold level that lies clear of the other bands, so no split-off energy is given.", "Spins at the valence edge: the band's two branches lie 12 meV apart. The edge lies 0.146 Å⁻¹ from the zone-boundary point k = (0, 0, 1.5), where time reversal makes them meet, and 20 meV higher than the band there. That is more than the splitting, so the edge has been moved by something else, and no linear coefficient describes it. Close to that point the band's branches part by 2αk, with α of 0.07 eV Å across [0 0 1] and next to nothing along it, which doesn't count as the edge's.", "Spins at the conduction edge: the band's two branches lie 10 meV apart. The edge lies 0.110 Å⁻¹ from the zone-boundary point k = (0, 0, 1.5), where time reversal makes them meet, and 2.5 meV lower than the band there. Near that point they part by 2αk, with a linear coefficient α of 0.06 eV Å along [0 0 1] and under 0.05 across it. The spins point towards the point or away from it, in a radial pattern. Their component along any one axis makes up at most 73% of their squared length, with each direction of k weighted by its splitting squared. But the spin–orbit field that splits the branches keeps less to one axis than the spins do, since they follow it more fully along some axes than along others. The field's share, which is the largest α² over the sum of α² along α's three principal axes, is 44%, and counts as the overall share. Rashba's pattern makes up 2% of the spins' squared length, with the same weights."]}, "run_times": {"this_property": ["r²SCAN single point, 2 runs (10 atoms): 8 s (50 k-points) and 13 s (5×5×5 k-mesh) on 4 vCPUs (Intel Xeon).", "r²SCAN single point with band energies, 3 runs (10 atoms, 50 k-points): from 25 s (bands at 27 k-points) to 32 s (bands at 30 k-points) on 4 vCPUs (Intel Xeon), summing to 84 s.", "r²SCAN+SOC single point with band energies (10 atoms, 50 k-points, with a search for the band edges over many further k-points): 13 s on 16 vCPUs (AMD EPYC).", "Together these used 10 vCPU-minutes."]}}